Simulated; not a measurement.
{"formula": "PrMn2Si2", "space_group": "I4/mmm", "property": "shifts of the vibrations at Γ with pressure", "method": {"name": "harmonic modes at Γ, from force constants by displacements in r²SCAN, in cells with 2% less and more volume, with the shape and atoms relaxed, in the same magnetic order", "program": "Our DFT code, with our own scripts for the modes and their slopes", "known_error": "In our only test on a metal, Sb, the slope was nearly twice the measured one, while in 14 insulators without moments, half of 62 measured slopes, all under 10 cm⁻¹ per GPa, were met within 0.4."}, "notes": ["A Grüneisen parameter is −d ln ν/d ln V, and a slope is that times the frequency over the bulk modulus, both at zero pressure and 0 K.", "In our tests, two codes' Grüneisen parameters differed by up to 0.15 for lines above 170 cm⁻¹, and mostly by up to 0.4 for those from 90 to 150, and none under 90 was compared. For a line near 90 cm⁻¹ that pressure softens fast, they were −5.9 and −4.4.", "In our tests on 20 non-magnetic metals in r²SCAN, 1.5 times the k-points along each axis changed the highest line's Grüneisen parameter by 3% or less in 18, and by 10 and 14% in the other two.", "The k-points can move a metal's low modes far: in our tests a denser mesh raised one by half in one metal, and made a large imaginary one real in another.", "Our tests of these vibrations against measurement had no crystal with a partly filled 4f shell in the core.", "The remaining notes are on the crystal's structure and ground state.", "Pr is calculated as trivalent, with its 4f electrons held in the core, so their moment and levels are left out. Its PAW file is pslibrary's, regenerated with an added f projector that was set by agreement with VASP.", "r²SCAN can give a metal moments that are too large, or that the real one lacks, and can choose the wrong order.", "r²SCAN's large moments on Mn made several metals' volumes over 5% too large in our tests."], "caution": "Some of these results are doubtful; see the notes after them.", "structure": {"cell": {"a": 4.149, "c": 10.482}, "sites": [["Pr", "2a", 0, 0, 0], ["Mn", "4d", 0, 0.5, 0.25], ["Si", "4e", 0, 0, 0.382]], "relaxed_in": "r²SCAN", "starting_structure": "a measured one from the Crystallography Open Database"}, "values": {"highest_mode_slope_cm-1_per_GPa": 6.2, "highest_mode_gruneisen_parameter": 1.63, "least_gruneisen_parameter_of_modes_from_50_cm-1": 1.1, "modes": [{"frequency_cm-1": 146, "symmetry": "Eu", "allowed_in": "infrared", "gruneisen_parameter": 1.8, "slope_cm-1_per_GPa": 3.0, "kinetic_energy_and_motion": "Pr 52%, Mn 42%"}, {"frequency_cm-1": 151, "symmetry": "Eg", "allowed_in": "Raman", "gruneisen_parameter": 1.1, "slope_cm-1_per_GPa": 1.8, "kinetic_energy_and_motion": "Mn 78%, Si 22%"}, {"frequency_cm-1": 151, "symmetry": "A2u", "allowed_in": "infrared", "gruneisen_parameter": 1.6, "slope_cm-1_per_GPa": 2.7, "kinetic_energy_and_motion": "Pr 54%, Mn 27%, Si 19%"}, {"frequency_cm-1": 193, "symmetry": "B1g", "allowed_in": "Raman", "gruneisen_parameter": 1.32, "slope_cm-1_per_GPa": 2.8, "kinetic_energy_and_motion": "Mn 100%"}, {"frequency_cm-1": 312, "symmetry": "A2u", "allowed_in": "infrared", "gruneisen_parameter": 1.36, "slope_cm-1_per_GPa": 4.8, "kinetic_energy_and_motion": "Si 63%, Mn 37%; stretches Mn–Si"}, {"frequency_cm-1": 320, "symmetry": "Eu", "allowed_in": "infrared", "gruneisen_parameter": 1.5, "slope_cm-1_per_GPa": 5.3, "kinetic_energy_and_motion": "Si 76%, Mn 22%; stretches Mn–Si"}, {"frequency_cm-1": 326, "symmetry": "Eg", "allowed_in": "Raman", "gruneisen_parameter": 1.47, "slope_cm-1_per_GPa": 5.3, "kinetic_energy_and_motion": "Si 78%, Mn 22%; stretches Mn–Si"}, {"frequency_cm-1": 345, "symmetry": "A1g", "allowed_in": "Raman", "gruneisen_parameter": 1.63, "slope_cm-1_per_GPa": 6.2, "kinetic_energy_and_motion": "Si 100%; stretches Si–Si and Mn–Si"}], "bulk_modulus_GPa": 90, "percent_change_of_axes_for_1_percent_of_volume": {"a": 0.32, "c": 0.36}}, "ground_state": {"method": "r²SCAN", "program": "our DFT code", "energy_above_hull_meV_per_atom": 0, "magnetic_order_without_4f_moments": "antiferromagnetic"}, "notes_on_the_results": {"notes": ["If it's really a metal, free electrons largely hide the infrared lines.", "A separate calculation of its harmonic spectrum, by frozen waves, found no imaginary mode at its own wavevectors.", "The remaining notes are on the crystal's structure and ground state.", "Its volume ends 6% larger than in the measured structure from which it began, which is beyond the usual error."]}, "run_times": {"this_property": ["Our DFT code, r²SCAN relaxation in a fixed cell, 5 runs (5 atoms, 972 k-points, spin-polarised): from 10 s (1 step) to 23 s (3 steps) on 16 vCPUs (AMD EPYC), summing to 72 s.", "Our DFT code, r²SCAN finite-difference Γ-point phonons with their ground state, 3 runs (5 atoms, 972 k-points, spin-polarised): 3.8 to 5.6 min each on 16 vCPUs (Intel Xeon), summing to 14 min.", "Together these used 4.1 vCPU-hours."]}}